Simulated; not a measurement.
{"formula": "Y3GaC", "space_group": "Imma", "property": "optical response and colour of a metal", "method": {"name": "r²SCAN", "program": "dft", "known_error": "In our tests on 21 metals, its reflectance near 633 nm missed the measured one by 4 percentage points in the median, but by 19 to 28 in copper, TiN and AuAl₂, and in an earlier test by 38 in VN."}, "notes": ["The spectrum is that of independent particles, without local fields or spin–orbit coupling. The free electrons' damping isn't calculated, but taken as 0.1 eV. The transitions between bands are smeared by 0.1 eV, and their lifetimes, which would smooth peaks and dips, are left out.", "A reflectance is a flat surface's at normal incidence, and the colour is that of its mirror reflection in daylight. They and ε are means over polarisations. The film is free-standing and has that mean ε, and the sunlight is AM1.5G. The sphere is far smaller than the wavelength, and a value for a range is a mean over photon energy. The dip is the lowest clear local minimum from 390 to 750 nm, and its place is only rough."], "caution": "Some of these results are doubtful; see the notes after them.", "values": {"unscreened_plasma_energy_of_free_electrons_eV": null, "polarisation_of_plasmon_and_onset": "none, as they are those of the mean ε", "lowest_plasmon_eV": null, "interband_onset_eV": null, "reflectance_percent": {"450 nm": 48, "550 nm": 41, "633 nm": 47, "650 nm": 48}, "permittivity_at_633_nm": {"ε1": 4.5, "ε2": 17}, "dip_in_reflectance": {"wavelength_nm": 530, "reflectance_percent": 41}, "interband_ε2": {"0.5 eV": 18, "0.75 eV": 17, "1 eV": 18, "1.25 eV": 20, "1.5 eV": 20, "2 eV": 16, "3 eV": 16, "5 eV": 7.0}, "colour_CIELAB": {"L*": 72, "a*": 6, "b*": -5, "C*": 8}, "sunlight_absorbed_by_an_opaque_piece_percent": 53, "daylight_through_a_10_nm_film_percent": 31, "width_of_hyperbolic_range_eV": 0.0, "absorption_of_a_small_sphere_in_water_um2_per_um3": {"400 to 700 nm": 13, "700 to 1350 nm": 4.2}, "mean_interband_ε2_from_800_to_2500_nm": 18}, "structure": {"cell": {"a": 6.868, "b": 9.672, "c": 6.847}, "sites": [["Y", "4e", 0, 0.25, 0.0572], ["Y", "8g", 0.25, 0.5292, 0.25], ["Ga", "4e", 0, 0.25, 0.5051], ["C", "4a", 0, 0, 0]], "relaxed_in": "r²SCAN", "starting_structure": "a guess, made by putting other elements into another crystal's structure, and relaxing or resizing it with learned potentials"}, "ground_state": {"method": "r²SCAN", "program": "dft", "energy_above_hull_meV_per_atom": 0, "magnetic_order": "none"}, "notes_on_the_results": {"notes": ["In this method it is a semimetal, whose few free carriers depend on how the Fermi level is smeared. Their plasma energy comes out about 1.1 eV (1.0 along a, 1.0 along b and 1.2 along c), which is too rough to count as a value, and the plasmon gets none either.", "Up to 8 eV, the mean ε₂ of the transitions between bands has local peaks of 20 at 1.6 eV, 17 at 2.8 eV and 4.3 at 6.7 eV. It is already over 1 at 0.3 eV, the lowest energy that is looked at, so no onset is given.", "At 633 nm, depending on the polarisation, it reflects 44% along a, 46% along b and 50% along c, a contrast of 6 points.", "The absorption of a small sphere of it in water has no strong, clear peak between 0.5 and 5 eV, but rises to 66 μm² per μm³ by 5 eV. The sphere's plasmon needs ε₁ near −3.5 and a small ε₂.", "From 2.82 eV to 3.54 eV, ε₁ is negative for one polarisation and positive for another, and that is the widest of several such stretches. But to count as hyperbolic it has to be larger in size than ε₂ in both, and no such range is 0.05 eV wide. Within that stretch it comes nearest at 3.05 eV, where ε is 2.3 + 17i along a, −1.2 + 14i along b and −1.9 + 15i along c."]}, "run_times": {"this_property": ["r²SCAN single point with independent-particle optics (10 atoms, 300 k-points, 150-point k-mesh for the optics, 145 bands, k·p interpolation between the k-points): 88 s on 4 vCPUs (AMD EPYC)."]}}